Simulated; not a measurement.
{"property": "XPS core-level shifts at a defect", "host": "β-Si₃N₄", "formula": "Si3N4", "space_group": "P6_3/m", "defect": "Si on a site of N next to Ti on a site of Si", "symbol": "Si_N–Ti_Si(+1)", "charge": 1, "series": ["Core-level shifts of Ti in β-Si₃N₄", "Core-level shifts of the host's atoms around a guest on a site of Si next to Si on a site of N in β-Si₃N₄"], "method": "Every value is calculated by DFT, and not measured, in the plane-wave PAW program VASP 6.6.1. The cell has 168 sites, on a lattice from r²SCAN in our DFT code, with one mean-value k-point, a cutoff of 410 eV and the PAW files N, Si_GW and Ti_sv. The start is the lowest state of this charge in an earlier search of many sites, shapes and spins, in r²SCAN and HSE06. Its relaxation is in the meta-GGA r²SCAN, as a closed shell. That state's bonds, charges and core levels are used to choose at most three atoms, within 5.5 Å of the defect. On that structure, r²SCAN, the screened hybrid HSE06 and the GGA PBEsol give each one's binding energy as the difference of two total energies (ΔSCF), without and with a whole core hole. Its electron leaves the cell, the valence electrons relax, and the atoms and the other core electrons are held. The hole has no spin, and there is no spin–orbit coupling. Such an energy holds a constant of the PAW file, so only its shift is given, from a reference in the same supercell. Our own code aligns each cell with the perfect one by its far atoms' core levels, and takes out the potential of a charged defect's images, as Kumagai and Oba's point charges (Phys. Rev. B 89, 195205) in the crystal's calculated static permittivity. Bader charges are from critic2, with the smooth valence density summed in the whole density's basins, so they can differ from all-electron ones. The warm-ups start from neutral atoms' density, which in a charged cell draws a harmless warning from VASP's mixer (BRMIX).", "definitions": "A positive shift is to a higher binding energy. It's that between two peaks of one sample, with one Fermi level, in the limit of few defects. A defect that moves the Fermi level also moves all the peaks together, which isn't counted. A charged defect's own potential is counted, with no screening by free carriers or by a nearby defect of the other sign. The initial-state part is from the Kohn–Sham core level in the ground state, and the screening part is the rest, which is negative where the electrons screen the hole better than at the reference. The final state is the one that an SCF with a closed shell reached, and there are no satellites, widths or intensities. Few atoms lie beside a dilute defect, so a shift doesn't show that its peak could be seen. A small v is a vacancy.", "lab_check": "This method missed its lab check, whose mark was a mean miss of 25%. On 36 shifts of a host's atom with one or two known bonds changed, r²SCAN's mean miss was 0.63 eV, or 56% of the measured shifts' mean size (59% in HSE06 and 52% in PBEsol). Of the 34 that were measured at 0.3 eV or more, it gave 33 the right sign and 1 almost no shift, but it gave the smaller shift of Si–H in silicon the wrong sign. All are lines of O, C, Si, Ge or As, so no metal's line was checked, and none was measured at a lone defect in a bulk crystal. They are of the same bond at a surface, at an interface or in a film, where its strain, screening and charge differ. Our shift was too large in 13 of the 14 where our defect was charged (mostly O–H), and too small in 15 of the 22 where it was neutral. On 6 shifts between two forms of a guest, mostly in heavily doped or implanted samples, r²SCAN's mean miss was 2.55 eV (89%), with every sign right. Most of that miss is from two shifts in SiO₂ between forms of opposite charge, which it made about 2.5 times too large.", "known_error": "In our tests in r²SCAN, a cell about twice as large moved 35 shifts at 16 charged defects by a mean 0.02 eV (1.5% of their mean size) and at most 0.08, and 12 shifts at 6 neutral ones by a mean 0.04 eV (6%) and at most 0.15, at a deep defect in silicon. A cutoff of 600 eV with harder PAW files for the light elements moved 20 shifts by a mean 0.01 eV (0.7%). Like atoms' core levels in the perfect cells differ by up to 0.04 eV, and mostly by under 0.01, so a shift of under 0.1 eV means little. Searching 61 defects again, with three times the random moves, found a lower state at 7 of their 183 stable charges (4%).", "notes": ["In our tests on a few gas molecules, the frozen core of this PAW file for Si made Si 2p shifts about 10% larger than all-electron ΔSCF's in PySCF with bonds to F or Cl, and about 20% with bonds to O."], "lines": [{"line": "Ti 2p", "atom": "Ti2", "which": "the defect's own Ti", "neighbours_in_r²SCAN": "4 N at 1.86 to 2.50 Å and 1 Si at 2.43 Å", "against": "the line of Ti_Si(0) in the same crystal", "note": "With the hole the far atoms feel only part of the charge that they do of a hole in the perfect crystal (74% in r²SCAN and 74% in PBEsol). So some charge may have fallen towards that hole, or another final state may lie close by, and this shift is less sure.", "shift_eV": {"r²SCAN": -0.33, "HSE06": -0.6, "PBEsol": -0.23}, "agreement_between_methods": "The three methods agree on the sign. They span 0.37 eV, or 96% of their mean size.", "parts_in_r²SCAN_eV": {"initial_state": -0.15, "screening": -0.18}, "alignment_and_images_included_in_r²SCAN_eV": 0.5, "reference_sites_in_r²SCAN": [{"neighbours": "4 N at 1.88 Å", "Bader_charge_e": 2.04}]}, {"line": "Si 2p", "atom": "Si1", "which": "part of the defect itself, on no site of Si's own or sharing one", "neighbours_in_r²SCAN": "1 N at 2.02 Å, 2 Si at 2.21 Å and 1 Ti at 2.43 Å", "against": "the line of Si in the perfect crystal", "shift_eV": {"r²SCAN": -2.4, "HSE06": -2.23, "PBEsol": -2.12}, "agreement_between_methods": "The three methods agree on the sign. They span 0.28 eV, or 12% of their mean size.", "parts_in_r²SCAN_eV": {"initial_state": -1.57, "screening": -0.83}, "alignment_and_images_included_in_r²SCAN_eV": 0.53, "reference_sites_in_r²SCAN": [{"neighbours": "4 N at 1.73 to 1.74 Å", "Bader_charge_e": 3.08}]}, {"line": "N 1s", "atom": "N3", "which": "the N whose bonds the defect changes most, or one of several such, which is on or near a site of its own, 1.9 Å from the nearest part of the defect", "neighbours_in_r²SCAN": "2 Si at 1.71 Å and 1 Ti at 1.86 Å", "against": "the line of N on the same kind of site in the perfect crystal", "shift_eV": {"r²SCAN": -0.14, "HSE06": -0.11, "PBEsol": -0.09}, "shift_from_the_mean_line_of_all_its_sites_eV": {"r²SCAN": -0.04, "HSE06": -0.01, "PBEsol": 0.0}, "agreement_between_methods": "The three methods don't settle the sign, as at least one is within 0.1 eV of zero. They span 0.05 eV, or 44% of their mean size.", "parts_in_r²SCAN_eV": {"initial_state": 0.29, "screening": -0.43}, "alignment_and_images_included_in_r²SCAN_eV": 0.52, "reference_sites_in_r²SCAN": [{"is_this_atom's": true, "share": 0.75, "neighbours": "3 Si at 1.73 to 1.74 Å", "Bader_charge_e": -2.31, "shift_from_the_mean_eV": 0.1}, {"share": 0.25, "neighbours": "3 Si at 1.73 Å", "Bader_charge_e": -2.31, "shift_from_the_mean_eV": -0.3}]}], "structure_in_r²SCAN": {"shape": "One Si lies 0.59 Å from a 3-fold site of N, with 1 N at 2.02 Å, 2 Si at 2.21 Å and 1 Ti at 2.43 Å. One Ti lies 0.92 Å from a 4-fold site of Si, with 4 N at 1.86 to 2.50 Å and 1 Si at 2.43 Å. Those two atoms are 2.43 Å apart. The site of N that holds Si is of kind 2 of 2, which has 3 Si at 1.73 Å in the perfect crystal.", "largest_force_eV_per_Å": 0.03, "triplet_above_the_closed_shell_at_this_structure_and_k_point_eV": 1.92, "nearest_and_most_shifted_atoms": {"columns": "atom, x, y and z (Å from the defect's middle), and initial-state shift (eV; N 1s, Si 2p and Ti 2p) from its own site in the perfect crystal, or for one of the defect's own atoms from its reference", "rows": ["Si1 0.953 -0.711 0.254 -1.57", "Ti2 -0.953 0.711 -0.254 -0.15", "N3 -1.853 -0.913 -0.269 +0.29", "N4 -0.240 1.245 -1.900 +0.12", "N5 -0.336 1.311 1.426 +0.10", "N6 1.145 -0.876 2.257 +2.45", "Si7 2.991 -0.020 -0.246 -0.20", "Si8 0.938 -2.865 -0.245 -0.20", "N9 -1.236 3.195 -0.270 +1.11", "Si10 -0.368 2.944 -1.800 +0.42", "Si11 -0.390 2.995 1.278 +0.41", "Si12 -0.288 0.198 2.676 +0.71", "N13 0.149 -3.347 1.222 +0.41", "N14 3.769 -0.559 1.202 +0.42", "Si15 -2.505 -1.433 1.220 +0.41", "Si16 2.826 -0.159 2.579 +0.92", "Si17 0.950 -2.692 2.591 +0.90", "N18 1.171 -0.887 -3.045 +0.80", "N19 -1.627 -0.895 2.641 +0.67"]}, "references": {"Ti_Si(0)": "One Ti lies on a 4-fold site of Si, with 4 N at 1.88 Å."}, "primitive_cell_Å": ["0.0000 0.0000 -2.9061", "3.8027 -6.5865 0.0000", "-7.6055 0.0000 0.0000"], "supercell_matrix": [[0, 2, 1], [0, 1, -1], [-4, -1, 0]], "nearest_image_Å": 13.2}, "run_times": ["r²SCAN relaxation in VASP, with core levels and a triplet's single point, 2 runs (168 atoms): 665 to 1,012 s each on 16 vCPUs (AMD EPYC).", "r²SCAN relaxation of the perfect cell in VASP, with core levels and Bader charges (168 atoms): 447 s on 16 vCPUs (AMD EPYC).", "r²SCAN single point in VASP, and its Bader charges in critic2, 3 runs (168 atoms): 176 to 265 s each on 16 vCPUs (AMD EPYC, Intel Xeon).", "r²SCAN single points without a core hole and with each, in VASP, from a semilocal warm-up, 4 runs (168 atoms): 382 to 2,317 s each on 16 vCPUs (AMD EPYC).", "HSE06 single point without a core hole, in VASP, from a semilocal warm-up, 3 runs (168 atoms): 584 to 847 s each on 16 vCPUs (AMD EPYC, Intel Xeon).", "HSE06 single point with a core hole, in VASP, from a semilocal warm-up, 7 runs (168 atoms): 620 to 5,969 s each on 16 vCPUs (AMD EPYC, Intel Xeon).", "PBEsol single points without a core hole and with each, in VASP, from a semilocal warm-up, 4 runs (168 atoms): 148 to 1,469 s each on 16 vCPUs (Intel Xeon).", "PBEsol single point without a core hole, in VASP, from a semilocal warm-up (168 atoms): 168 s on 16 vCPUs (AMD EPYC)."]}